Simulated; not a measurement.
{"case": "Ni as an interstitial at the interface of SiO₂ on Si(001), abrupt model", "method": "The results below are calculated by density functional theory, and not measured. Each follows the name of its functional. The learned potential PET-MAD relaxed 334 starting structures. From its lowest, the roomiest holes and displacements of the best, r²SCAN in our DFT code (PAW, 500 eV, Gaussian smearing of 0.1 eV) relaxed 38 to 0.02 eV/Å on a shifted 3×3 k-mesh, and gave the listed sites' values on 6×6. The slab has a dipole correction. Its two ends are held, at the distance that PET-MAD's relaxation or else the clean cell gave, unless r²SCAN's stress across it was over 0.3 GPa and so reset that. HSE06, also in our DFT code, ran on the whole cell at r²SCAN's structures. Its value is its difference from r²SCAN on 3×3, added to r²SCAN's. Taking that on 2×2 instead moves the energies and shifts that are given by up to 0.01 eV. For the lower density, only each region's lowest site, and any undistorted rival of a distorted one, were relaxed again by r²SCAN in a wider cell, with spin where they had it and values on 2×2. The meshes leave a change of under about 0.03 eV between the densities unresolved. A site has spin only where a moment is given. Nothing has spin–orbit coupling.", "check_against_measurements": "This method failed its check against measurements: at Si/SiO₂, r²SCAN missed six segregation energies from silicon's interior by 0.46 eV (root mean square), binding all five donors and acceptors 0.4 to 0.5 eV too weakly, and HSE06 did no better. Four energies that involve the oxide's interior put the dopant 2.5 to 4.6 eV too high there, and five potential steps missed measured changes in the band offset, mostly at unknown densities of dopant, by 1.06 eV, against 0.64 eV for guessing no change. No measurement tested the offsets themselves, which site is lowest, or any interface but SiO₂ on Si and on SiC.", "numerical_checks": "In 13 cases at insulators, r²SCAN single points in VASP came within 0.06 eV of our DFT code's for one segregation energy each and any shift, and a finer k-mesh moved those by up to 0.03 eV. A longer search found one lower site for that energy, of N by 0.18 eV, and a form of Se in Si that only a dense sheet can take.", "limits": "This is one ordered interface at 0 K, with one dopant atom in each cell. It has no steps, dislocations, vacancies, clusters or second phases, which can dominate a real sample, and nothing tests whether so much of the dopant would dissolve.", "interface": "Calculated figures here are r²SCAN's, unless another method is named. The slab has 29 Å of Si(001), at r²SCAN's lattice constant (a = 5.444 Å), under 15 Å of SiO₂. The oxide is one small network of SiO₄ tetrahedra, of about 2.2 g/cm³ on average, which stands in for the glass but repeats with the cell. The middle of its widest cage is about 2.9 Å from the nearest atom. No bond dangles, and hydrogen closes both outer faces. The cell has four Si atoms that bond both to O and to the semiconductor, with which they are counted. They lie in one plane, and each has two O neighbours. Two O atoms each bridge two of them. It is from 288 networks that were annealed by switching bonds under a model of springs. Of the denser ones with this bonding, the learned potential PET-MAD picked and annealed four of low energy, and r²SCAN's energies chose among those. A real interface has many local structures, and this is only one. It was relaxed in r²SCAN with its top free, and its outer atoms at both ends are held from then on. Two dozen coolings of 3 ps with PET-MAD, which began at 700 to 1900 K, reached no lower structure (by more than 0.015 eV, once r²SCAN had relaxed the nearest).", "definitions": "The segregation energy is that of the cell with Ni on the lowest site found at the interface, less that with it on the lowest found in one side's interior, both as an interstitial. It is negative where the dopant prefers the interface, which reaches from about 3.9 Å under the boundary to 4.3 Å over it. The boundary is the height at which Si, below, meets SiO₂. The energies in sites count from that lowest site at the interface. Every cell is neutral and has one dopant, so in an interior too the dopants form a sheet. Its carriers can pass to the other side, 1 to 2 nm away, so that reference isn't a bulk crystal's at a set Fermi level. The shift, or potential step, is the rise that the dopant gives to the bands of SiO₂ against those of Si, from the electrostatic potential at each side's deep atoms. Ni was also tried in place of O or Si, with DFT only where the potential put that near the lowest. Sites that replace different atoms are compared at the chemical potentials that the crystals Si and SiO₂ set, which is the oxygen-poor limit, with silica or germania in the quartz form.", "dopant_density_in_1e14_per_cm2": 1.69, "segregation_energy_eV": {"from the interior of Si": {"r2SCAN": -0.08, "HSE06": -0.08}, "from the interior of SiO₂": {"r2SCAN": null, "HSE06": null}}, "potential_step_eV": {"r2SCAN": -0.03, "HSE06": -0.01}, "lowest_site_at_the_interface": {"relaxed_in": "r2SCAN", "place": "the interface", "sort": "as an interstitial", "height_over_the_boundary_A": -3.7, "neighbours": "6 Si at 2.29 to 2.38 Å"}, "partition_energy_eV": {"inside SiO₂ less inside Si": {"r2SCAN": null, "HSE06": null}}, "at_a_lower_density_in_r2SCAN": {"dopant_density_in_1e14_per_cm2": 0.42, "segregation_energy_eV": {"from the interior of Si": -0.08, "from the interior of SiO₂": null}, "potential_step_eV": -0.01, "neighbours_at_the_interface": "6 Si at 2.29 to 2.38 Å"}, "sites": [{"relaxed_in": "r2SCAN", "place": "the interior of Si", "sort": "as an interstitial", "height_over_the_boundary_A": -12.2, "neighbours": "6 Si at 2.29 to 2.35 Å", "counts_as_the_interface": false, "energy_eV": {"r2SCAN": 0.08}}, {"relaxed_in": "r2SCAN", "place": "the interior of Si", "sort": "as an interstitial", "height_over_the_boundary_A": -11.9, "neighbours": "6 Si at 2.29 to 2.35 Å", "counts_as_the_interface": false, "energy_eV": {"r2SCAN": 0.08, "HSE06": 0.08}}, {"relaxed_in": "r2SCAN", "place": "the interface", "sort": "as an interstitial", "height_over_the_boundary_A": -3.7, "neighbours": "6 Si at 2.29 to 2.38 Å", "counts_as_the_interface": true, "energy_eV": {"r2SCAN": 0.0, "HSE06": 0.0}, "potential_step_eV": {"r2SCAN": -0.03, "HSE06": -0.01}}, {"relaxed_in": "r2SCAN", "place": "the interface", "sort": "as an interstitial", "height_over_the_boundary_A": -3.7, "neighbours": "6 Si at 2.28 to 2.38 Å", "counts_as_the_interface": true, "energy_eV": {"r2SCAN": 0.03, "HSE06": 0.03}, "potential_step_eV": {"r2SCAN": -0.02, "HSE06": -0.01}}, {"relaxed_in": "r2SCAN", "place": "the interface", "sort": "as an interstitial", "height_over_the_boundary_A": -3.7, "neighbours": "6 Si at 2.28 to 2.37 Å", "counts_as_the_interface": true, "energy_eV": {"r2SCAN": 0.04}, "potential_step_eV": {"r2SCAN": -0.01}}, {"relaxed_in": "r2SCAN", "place": "the interface", "sort": "as an interstitial", "height_over_the_boundary_A": -2.5, "neighbours": "6 Si at 2.29 to 2.36 Å", "counts_as_the_interface": true, "energy_eV": {"r2SCAN": 0.07}, "potential_step_eV": {"r2SCAN": 0.0}}, {"relaxed_in": "r2SCAN", "place": "the interior of SiO₂", "sort": "in place of O", "height_over_the_boundary_A": 7.1, "neighbours": "1 O at 2.01 Å and 2 Si at 2.15 Å", "replaces_atom": 151, "moved_off_that_site_A": 1.2, "counts_as_the_interface": false, "energy_eV": {"r2SCAN": 1.92}, "raises_the_upper_ends_levels_against_the_lowers_by_eV": {"r2SCAN": 0.33}}, {"relaxed_in": "r2SCAN", "place": "the interior of SiO₂", "sort": "in place of O", "height_over_the_boundary_A": 7.2, "neighbours": "1 O at 2.02 Å and 2 Si at 2.14 Å", "replaces_atom": 144, "moved_off_that_site_A": 1.2, "counts_as_the_interface": false, "energy_eV": {"r2SCAN": 1.82}, "raises_the_upper_ends_levels_against_the_lowers_by_eV": {"r2SCAN": -0.48}}, {"relaxed_in": "r2SCAN", "place": "the interior of SiO₂", "sort": "as an interstitial", "height_over_the_boundary_A": 8.8, "neighbours": "2 O at 1.89 to 1.93 Å and 1 Si at 2.32 Å", "counts_as_the_interface": false, "energy_eV": {"r2SCAN": 3.07, "HSE06": 2.73}, "raises_the_upper_ends_levels_against_the_lowers_by_eV": {"r2SCAN": -0.51}}], "change_in_an_electrons_potential_energy": {"about": "In r²SCAN, with the dopant on that lowest site: the median over the other atoms in slices of 4 Å, against the deep atoms of Si.", "height_over_the_boundary_A": [-29, -26, -22, -18, -14, -10, -6, -2, 3, 7, 10, 14], "eV": [0.0, 0.0, 0.0, 0.0, 0.0, 0.0, -0.02, -0.03, -0.03, -0.03, -0.03, -0.03]}, "why_null": ["For r²SCAN's segregation energy from SiO₂, HSE06's segregation energy from SiO₂, r²SCAN's partition energy, HSE06's partition energy and the lower density's energy from SiO₂: such values for the interior of SiO₂ missed measurements by 2.5 eV or more, so the calculated energies in the oxide are given only in sites."], "structures": {"about": "Cartesian positions in Å, both relaxed in r²SCAN. The doped one has the lowest site at the interface, and began from PET-MAD's relaxed structure. Atoms count from 1.", "cell": [[7.6995, 0.0, 0.0], [0.0, 7.6995, 0.0], [0.0, 0.0, 59.0747]], "boundary_z": 36.48, "held_atoms": [81, 82, 83, 84, 85, 86, 87, 88, 89, 90, 91, 92, 93, 94, 95, 96, 103, 106, 109, 113, 117, 118, 119, 120, 122, 126, 132, 148, 150, 155], "clean": ["Si 3.843 2.349 35.931", "Si 3.910 5.507 36.017", "Si 7.666 1.525 35.892", "Si 0.000 6.081 36.007", "Si 5.747 1.912 34.605", "Si 5.798 5.778 34.652", "Si 1.916 1.953 34.639", "Si 1.952 5.795 34.719", "Si 5.817 3.858 33.279", "Si 5.726 7.686 33.264", "Si 1.970 0.003 33.310", "Si 1.887 3.890 33.304", "Si 3.845 3.860 31.965", "Si 3.836 7.684 31.887", "Si 0.009 0.011 31.967", "Si 0.009 3.881 31.897", "Si 3.846 1.942 30.580", "Si 3.842 5.756 30.556", "Si 0.011 1.927 30.582", "Si 0.001 5.809 30.562", "Si 5.778 1.935 29.223", "Si 5.774 5.785 29.205", "Si 1.927 1.933 29.210", "Si 1.921 5.780 29.196", "Si 5.781 3.855 27.851", "Si 5.770 0.014 27.851", "Si 1.930 0.010 27.845", "Si 1.918 3.853 27.842", "Si 3.852 3.856 26.491", "Si 3.852 0.011 26.482", "Si 7.698 0.009 26.491", "Si 7.697 3.853 26.480", "Si 3.851 1.935 25.123", "Si 3.852 5.781 25.127", "Si 7.698 1.928 25.121", "Si 7.698 5.783 25.127", "Si 5.774 1.931 23.760", "Si 5.775 5.781 23.764", "Si 1.925 1.932 23.763", "Si 1.925 5.781 23.766", "Si 5.775 3.856 22.401", "Si 5.774 0.005 22.401", "Si 1.926 0.005 22.403", "Si 1.924 3.857 22.403", "Si 3.849 3.856 21.041", "Si 3.849 0.005 21.039", "Si 0.000 0.005 21.041", "Si 0.000 3.856 21.040", "Si 3.850 1.930 19.680", "Si 3.849 5.779 19.678", "Si 0.000 1.930 19.680", "Si 0.000 5.780 19.679", "Si 5.775 1.929 18.319", "Si 5.775 5.779 18.318", "Si 1.925 1.929 18.318", "Si 1.925 5.779 18.317", "Si 5.775 3.854 16.957", "Si 5.775 0.004 16.957", "Si 1.925 0.004 16.957", "Si 1.925 3.854 16.956", "Si 3.850 3.853 15.596", "Si 3.850 0.003 15.595", "Si 0.000 0.003 15.596", "Si 0.000 3.853 15.595", "Si 3.850 1.928 14.234", "Si 3.850 5.777 14.235", "Si 0.000 1.928 14.234", "Si 0.000 5.778 14.234", "Si 5.775 1.927 12.873", "Si 5.775 5.777 12.874", "Si 1.925 1.927 12.873", "Si 1.925 5.777 12.874", "Si 5.775 3.852 11.513", "Si 5.775 0.002 11.513", "Si 1.925 0.002 11.513", "Si 1.925 3.852 11.513", "Si 3.850 3.850 10.153", "Si 3.850 0.000 10.153", "Si 7.700 0.000 10.153", "Si 7.700 3.850 10.153", "Si 3.850 1.925 8.796", "Si 3.850 5.775 8.796", "Si 0.000 1.925 8.796", "Si 0.000 5.775 8.796", "Si 5.775 1.925 7.435", "Si 5.775 5.775 7.435", "Si 1.925 1.925 7.435", "Si 1.925 5.775 7.435", "H 5.775 0.771 6.500", "H 5.775 3.079 6.500", "H 5.775 6.929 6.500", "H 5.775 4.621 6.500", "H 1.925 3.079 6.500", "H 1.925 0.771 6.500", "H 1.925 4.621 6.500", "H 1.925 6.929 6.500", "Si 2.503 0.457 43.244", "Si 2.191 3.413 42.902", "Si 4.037 0.150 38.207", "Si 5.508 4.362 40.157", "Si 4.369 4.125 49.252", "Si 5.080 4.545 43.106", "Si 2.013 3.015 51.055", "Si 2.470 4.147 39.978", "Si 6.377 7.444 40.085", "Si 1.561 7.623 50.669", "Si 7.018 1.248 45.543", "Si 1.193 6.640 45.684", "Si 6.255 0.644 50.595", "Si 7.571 4.039 44.654", "Si 5.582 0.017 43.004", "Si 5.006 1.425 47.889", "Si 6.701 3.592 51.201", "Si 0.070 3.739 38.158", "Si 3.050 6.673 48.126", "Si 1.749 7.223 40.291", "H 6.533 4.315 52.465", "H 2.274 3.100 52.499", "H 2.160 6.969 51.837", "H 5.153 7.504 51.079", "O 2.300 6.230 46.774", "O 3.147 3.852 50.273", "O 1.985 6.841 49.324", "O 1.953 0.068 41.785", "O 5.694 1.403 46.439", "O 6.261 2.039 51.434", "O 0.322 0.186 46.231", "O 2.261 3.235 41.296", "O 6.003 3.924 44.262", "O 5.458 6.111 43.092", "O 6.636 3.599 39.301", "O 7.649 7.562 50.820", "O 7.560 2.498 37.176", "O 2.856 0.152 39.306", "O 0.103 2.668 45.480", "O 6.081 0.992 49.020", "O 3.902 3.915 36.449", "O 7.693 7.671 36.447", "O 3.782 0.385 47.885", "O 0.258 7.572 39.765", "O 0.201 5.372 45.500", "O 6.602 0.662 44.080", "O 5.896 5.915 40.153", "O 3.508 4.247 43.390", "O 1.961 5.629 40.343", "O 6.090 0.429 41.524", "O 5.486 3.861 41.692", "O 0.554 3.650 50.724", "O 3.995 6.453 37.362", "O 2.066 1.465 50.578", "O 1.931 7.089 44.309", "O 3.784 1.404 37.243", "O 7.637 5.158 37.368", "O 4.124 5.525 48.493", "O 5.765 4.254 50.058", "O 0.829 4.162 43.343", "O 5.475 0.402 38.914", "O 4.458 2.914 48.187", "O 4.105 0.566 43.270", "O 1.557 3.595 38.774", "O 2.056 1.963 43.591", "O 4.027 4.136 39.540"], "doped": ["Si 3.861 2.384 35.940", "Si 3.980 5.538 35.999", "Si 7.642 1.528 35.834", "Si 0.053 6.096 35.981", "Si 5.721 1.921 34.541", "Si 5.858 5.790 34.622", "Si 1.918 2.013 34.666", "Si 2.021 5.827 34.707", "Si 5.852 3.888 33.232", "Si 5.738 7.676 33.210", "Si 1.970 -0.005 33.266", "Si 1.907 3.945 33.266", "Si 3.903 3.944 31.896", "Si 3.859 7.654 31.820", "Si 0.018 0.021 31.920", "Si 0.037 3.908 31.853", "Si 3.852 1.965 30.486", "Si 3.810 5.777 30.441", "Si 0.041 1.946 30.544", "Si -0.016 5.826 30.505", "Si 5.807 1.948 29.182", "Si 5.768 5.799 29.129", "Si 1.928 1.948 29.130", "Si 1.882 5.793 29.108", "Si 5.782 3.859 27.789", "Si 5.773 0.036 27.788", "Si 1.921 0.028 27.764", "Si 1.905 3.863 27.759", "Si 3.851 3.866 26.425", "Si 3.853 0.026 26.416", "Si 7.690 0.023 26.411", "Si 7.686 3.863 26.399", "Si 3.847 1.947 25.051", "Si 3.852 5.792 25.060", "Si 7.691 1.940 25.040", "Si 7.691 5.795 25.049", "Si 5.767 1.941 23.682", "Si 5.769 5.791 23.686", "Si 1.922 1.941 23.687", "Si 1.925 5.791 23.696", "Si 5.770 3.866 22.323", "Si 5.768 0.015 22.322", "Si 1.924 0.014 22.328", "Si 1.922 3.868 22.328", "Si 3.845 3.864 20.962", "Si 3.845 0.012 20.960", "Si -0.002 0.012 20.965", "Si -0.002 3.864 20.964", "Si 3.846 1.938 19.600", "Si 3.846 5.787 19.598", "Si -0.002 1.937 19.602", "Si -0.003 5.788 19.600", "Si 5.772 1.935 18.239", "Si 5.772 5.785 18.237", "Si 1.921 1.935 18.237", "Si 1.921 5.785 18.236", "Si 5.773 3.859 16.876", "Si 5.773 0.010 16.876", "Si 1.922 0.010 16.874", "Si 1.922 3.859 16.874", "Si 3.848 3.857 15.513", "Si 3.848 0.008 15.513", "Si -0.002 0.007 15.512", "Si -0.002 3.857 15.512", "Si 3.848 1.932 14.150", "Si 3.848 5.781 14.151", "Si -0.002 1.931 14.150", "Si -0.002 5.781 14.150", "Si 5.773 1.929 12.788", "Si 5.773 5.779 12.788", "Si 1.924 1.929 12.788", "Si 1.924 5.779 12.788", "Si 5.774 3.854 11.426", "Si 5.774 0.004 11.426", "Si 1.924 0.004 11.426", "Si 1.924 3.854 11.426", "Si 3.849 3.851 10.065", "Si 3.849 0.001 10.065", "Si 7.699 0.001 10.065", "Si 7.699 3.851 10.065", "Si 3.850 1.925 8.706", "Si 3.850 5.775 8.706", "Si 0.000 1.925 8.706", "Si 0.000 5.775 8.706", "Si 5.775 1.925 7.345", "Si 5.775 5.775 7.345", "Si 1.925 1.925 7.345", "Si 1.925 5.775 7.345", "H 5.775 0.771 6.411", "H 5.775 3.079 6.411", "H 5.775 6.929 6.411", "H 5.775 4.621 6.411", "H 1.925 3.079 6.411", "H 1.925 0.771 6.411", "H 1.925 4.621 6.411", "H 1.925 6.929 6.411", "Si 2.526 0.424 43.233", "Si 2.226 3.392 42.868", "Si 4.075 0.174 38.203", "Si 5.535 4.358 40.120", "Si 4.369 4.123 49.251", "Si 5.123 4.513 43.074", "Si 2.013 3.015 51.055", "Si 2.491 4.127 39.933", "Si 6.402 7.443 40.085", "Si 1.561 7.623 50.669", "Si 7.035 1.233 45.544", "Si 1.196 6.620 45.682", "Si 6.255 0.644 50.595", "Si 7.606 4.009 44.634", "Si 5.611 -0.016 43.007", "Si 5.011 1.424 47.884", "Si 6.701 3.592 51.201", "Si 0.099 3.739 38.112", "Si 3.055 6.671 48.121", "Si 1.777 7.205 40.267", "H 6.533 4.315 52.465", "H 2.274 3.100 52.499", "H 2.160 6.969 51.837", "H 5.153 7.504 51.079", "O 2.304 6.215 46.773", "O 3.147 3.852 50.273", "O 1.992 6.848 49.321", "O 1.997 0.014 41.771", "O 5.714 1.417 46.440", "O 6.261 2.039 51.434", "O 0.320 0.157 46.240", "O 2.280 3.226 41.260", "O 6.044 3.875 44.225", "O 5.511 6.076 43.082", "O 6.666 3.608 39.258", "O 7.649 7.562 50.820", "O 7.558 2.518 37.110", "O 2.879 0.151 39.286", "O 0.143 2.641 45.464", "O 6.081 0.989 49.019", "O 3.968 3.950 36.445", "O 7.701 7.687 36.420", "O 3.792 0.378 47.865", "O 0.282 7.572 39.763", "O 0.214 5.345 45.486", "O 6.619 0.639 44.086", "O 5.910 5.915 40.126", "O 3.549 4.219 43.352", "O 1.973 5.610 40.277", "O 6.117 0.411 41.531", "O 5.526 3.845 41.652", "O 0.554 3.650 50.724", "O 4.058 6.491 37.337", "O 2.066 1.465 50.578", "O 1.928 7.080 44.308", "O 3.834 1.445 37.257", "O 7.689 5.171 37.342", "O 4.128 5.524 48.495", "O 5.765 4.254 50.058", "O 0.873 4.145 43.331", "O 5.503 0.427 38.928", "O 4.456 2.910 48.188", "O 4.127 0.510 43.282", "O 1.585 3.561 38.728", "O 2.089 1.939 43.547", "O 4.052 4.124 39.508", "Ni 3.092 1.961 32.694"]}, "run_times": ["r²SCAN relaxation in our DFT code, 43 runs (162 to 163 atoms): 82 to 1,358 s each on 16 vCPUs (AMD EPYC).", "search of the dopant's sites with the learned potential PET-MAD (162 atoms): 678 s on 16 vCPUs (Intel Xeon).", "r²SCAN single point in our DFT code, 22 runs (2 to 163 atoms): 4 to 332 s each on 16 vCPUs (AMD EPYC, Intel Xeon).", "HSE06 single point in our DFT code, 5 runs (162 to 163 atoms): 133 to 191 s each on 32 vCPUs (AMD EPYC).", "HSE06 single point in our DFT code, 5 runs (162 to 163 atoms): 93 to 158 s each on 16 vCPUs (AMD EPYC).", "r²SCAN relaxation in our DFT code, 4 runs (648 to 649 atoms): 198 to 1,001 s each on 60 vCPUs (Intel Xeon).", "r²SCAN single point in our DFT code, 4 runs (648 to 649 atoms): 123 to 716 s each on 32 vCPUs (AMD EPYC).", "r²SCAN band edges of a bulk crystal in our DFT code, 2 runs (2 atoms): 4 to 5 s each on 16 vCPUs (AMD EPYC).", "HSE06 band edges of a bulk crystal in our DFT code (2 atoms): 6 s on 16 vCPUs (AMD EPYC)."]}